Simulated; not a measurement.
{"step": "TiCl4* → TiCl3* + Cl*", "covered_by": "CH3CH(CH2)CH3*, 5 in the cell, or 3.7 a nm²", "abbreviations": {"CH3CH(CH2)CH3": "isobutyl, C4H9"}, "face": "γ-TiAl(110)", "about": "Part of a network of reactions for the thermal atomic layer deposition of TiAl on itself. The slab was cut from the crystal at rev-vdW-DF2's lattice (a = 2.808, c = 4.064 Å), and is 8.4 Å thick, with its lowest 57% of atoms held and Al outermost. Its indices are those of the usual four-atom cell, whose a is √2 times that one. In rev-vdW-DF2 it had the lowest surface energy, by only 1 to 3%, of 8 endings of 5 low-index faces that aren't polar, each in its smallest cell, at chemical potentials midway between those of the film's equilibria with its two neighbouring solids. In rev-vdW-DF2's tests of this slab with Cl, CO and an adatom, a finer k-mesh than the energies' moved an energy of adsorption by up to 0.02 eV (1.3%), a wider cell (where the site was the same) by 0.02 eV (1.4%), and more held layers by 0.09 eV (6.0%), where the percentages are of those energies' mean size. The film is taken to be this form of the crystal, though it may grow in another, or be amorphous. The clean slab has no moment in rev-vdW-DF2, but r²SCAN+rVV10 has a magnetic state that is 5 meV an atom lower, which isn't used.", "method": "Plane-wave PAW DFT in our DFT code. rev-vdW-DF2 made the structures and vibrations, from starts that learned potentials proposed, and r²SCAN+rVV10, optB88-vdW and RPBE are single points on those structures. optB88-vdW is close kin to rev-vdW-DF2, so their agreement shows little. RPBE has no dispersion, so it binds large fragments too weakly, to the slab and to each other. A star marks what is adsorbed. Energies are electronic, with no zero-point energy unless they say so. PET-MAD ran with D3 dispersion. The slab is Al48Ti36, with its lowest 48 atoms held, in a cell of 1.37 nm² by 27.5 Å, with a dipole correction. Its k-mesh is 2×2 shifted for structures and 3×3 for energies, which are extrapolated from a Gaussian smearing of 0.2 eV. Each energy had a search for lower electronic states. rev-vdW-DF2's also tested for a magnet, and the other methods have spin only where it found one. In a bond or a structure the slab's atoms are marked (s) and the layer's (l), and z is from the slab's highest atom under the layer alone. Atoms count as bonded within 1.22 times the sum of their covalent radii plus 0.1 Å, and hollows of different stacking aren't told apart. Wavenumbers are with the slab held still, so by the reduced mass the stretch of a bond to one of its atoms is too low, by up to about half where that atom is much the lighter. The layer is held still too, so the stretch of a heavy atom's bond to one of its light atoms can be several times too low. The layer's copies are spectators, and whatever the equation names is added to them. Every structure has that same count, which stay whole on the slab but are arranged anew, and its energy is taken against the layer alone, as its own search arranged it, which needn't be the lowest way. What is added can squeeze the spectators into the rest of a small cell, which can cost more than on a wide face at this coverage. Only a metal atom that is added, bare or in a complex, may bond to spectators, and not if one of its ligands is their like. Any other bond to one counts as another species, and so as another step. Whether such a layer would form, or last at a process's temperature, isn't tested here. Each reactant and product is at its lowest found, in a cell of its own with the whole layer. But TiCl4* was sought by landing the free molecule, so a lower form may lie behind a barrier. A path may pass through such a form, and the values still count from the given one.", "the_layer_alone_in_rev-vdW-DF2": {"copies_by_their_bonds": {"C to 1 Al": 4, "C to 1 Al; C to 1 Al and 2 Ti; H to 1 Ti (×2)": 1}, "it_rebuilds_the_face": "It moves atoms of the slab by up to about 1.4 Å."}, "search": "The learned potential PET-MAD began 18 scans and 40 guesses with the bonds half made, tried tops in 112 further arrangements of the spectators, and refined the lowest. DFT tried 2 of its lowest paths, and a lower one may exist. Moves between sites, of the spectators too, are taken to be faster than the step.", "known_errors": ["Against 15 barriers of small molecules on Ru, Rh, Ir and NiAl, derived from measurements (three are those of functionals that match molecular beams, one of them RPBE), the mean absolute error was 0.41 eV (46% of the mean size) in rev-vdW-DF2, 0.50 (55%) in r²SCAN+rVV10, 0.35 (39%) in optB88-vdW and 0.16 (18%) in RPBE. On average rev-vdW-DF2 put the 7 from the gas 0.56 eV (77%) too low, the 5 splittings on the surface 0.29 eV (31%) too low and the 3 recombinations 0.28 eV (22%) too high. In rev-vdW-DF2, 29 differences between them of over 0.2 eV (0.87 on average) were 58% off, and 86% had the right sign. So rev-vdW-DF2 missed our pass mark (0.2 eV and 25%, with differences under 50% off and 85% right in sign). RPBE met it. Trends between faces are barely tested. No measured case had a halogen, a precursor or a large ligand, or was on Mo or a silicide.", "In all 26 whole reactions that were checked against tabulated enthalpies (of metal halides, carbonyls and RuO₄), all four methods put the way from the gaseous precursor to the film too far uphill, by a mean 1.6 to 1.9 eV a molecule (47% to 57% of the mean size). Their spread doesn't show this error, and how it's shared among the steps is unknown.", "That check is of clean faces. Among spectators only two values were checked, water's binding among O on Ru and CO's barrier to burning among O on Rh (with 0.44 of a layer, against the measured 0.5), and the mean absolute error was 0.18 eV (20% of the mean size) in rev-vdW-DF2, 0.33 (37%) in r²SCAN+rVV10, 0.18 (21%) in optB88-vdW and 0.27 (30%) in RPBE. These are too few for a pass.", "A lower arrangement may exist. A fragment that is no step's reactant has seldom had such a start.", "Of 161 random states and tops on covered faces, a search twice as long from another seed found one lower by over 0.1 eV for 29 (18%), by 1.12 eV at most, and only a higher one for 25. It found one for 1 of the 2 that had none.", "In 14 random cases with no spin in the narrower cells, VASP's r²SCAN+rVV10 gave the saddles' heights over their two ends within 0.008 eV of this program's on average (1.0% of their mean size), and 0.04 eV at worst."], "outcome": "The top is a saddle that was converged on DFT's forces, with a negative curvature along its mode. DFT relaxations from its two sides gave the structures before and after it. Those could stop at 0.05 eV/Å, so either may be a shelf and no true minimum.", "top_above_the_reactants_eV": {"covered": {"rev-vdW-DF2": 0.38, "r²SCAN+rVV10": 0.55, "optB88-vdW": 0.33, "RPBE": 0.12, "range": "0.43 eV, 125% of their mean size (0.22 eV without RPBE)"}, "clean": {"rev-vdW-DF2": 0.58, "r²SCAN+rVV10": 0.66, "optB88-vdW": 0.57, "RPBE": 0.47}}, "top_above_the_free_molecule_eV": {"covered": {"rev-vdW-DF2": -0.33, "r²SCAN+rVV10": -0.34, "optB88-vdW": -0.55, "RPBE": 1.85, "range": "2.40 eV, 313% of their mean size (0.22 eV without RPBE)", "signs": "differ, but only by RPBE's"}, "clean": {"rev-vdW-DF2": -1.87, "r²SCAN+rVV10": -1.97, "optB88-vdW": -1.93, "RPBE": -0.81}}, "rise_of_the_top_from_the_clean_face_eV": {"rev-vdW-DF2": 1.54, "r²SCAN+rVV10": 1.63, "optB88-vdW": 1.38, "RPBE": 2.66, "range": "1.28 eV, 71% of their mean size (0.25 eV without RPBE)", "signs": "agree"}, "rates": {"about": "By transition-state theory, at kT/h over the highest in free energy of the top and the two sides, with no tunnelling, diffusion or count of equivalent paths. Where two fragments meet, a constant is per site, and is to be multiplied by both coverages. The adsorbate's atoms vibrate harmonically on a rigid slab, with imaginary modes and those under 50 cm⁻¹ raised to that, which understates the entropy of what is loosely bound. They leave out the layer's own vibrations and the entropy of its arrangements. The products apart have no energy here, so no rise to them is counted.", "°C": [200, 300, 400], "forward": {"rev-vdW-DF2_zero_point_change_to_the_top_eV": -0.03, "rev-vdW-DF2_prefactor_over_the_top_at_300_°C_per_s": "3.4e+13", "log10_rate_constant_per_s": {"rev-vdW-DF2": [9.7, 10.4, 10.9], "r²SCAN+rVV10": [7.9, 8.9, 9.6], "optB88-vdW": [10.3, 10.9, 11.3], "RPBE": [12.5, 12.7, 12.9], "range": [4.6, 3.8, 3.3], "range_without_RPBE": [2.4, 2.0, 1.7]}}, "from_the_gas": {"about": "Of an ideal gas that is trapped at every collision, and then either leaves or takes this step, on 15 sites a nm². It assumes a free way to where the path begins, which may be a ready hole in the layer, so the real chance may be orders of magnitude lower.", "collisions_per_site_and_s_at_10_Pa": [5900.0, 5300.0, 4900.0], "log10_chance_per_collision_if_the_way_in_is_free": {"rev-vdW-DF2": [-1.9, -2.3, -2.6], "r²SCAN+rVV10": [-1.8, -2.2, -2.5], "optB88-vdW": [-0.1, -0.5, -0.9], "RPBE": [-25.1, -21.5, -18.9], "range": [25.0, 21.0, 18.0], "range_without_RPBE": [1.8, 1.8, 1.7]}}}, "in_rev-vdW-DF2": {"apart": {"TiCl4*": "Ti to 4 Al and 1 Ti; Cl to 1 Al (×4)"}, "along_the_path": {"before": {"eV_against_the_top_on_the_structures_mesh": -0.15, "parting_Ti1–Cl5_Å": 2.52, "bonded": "Ti to 4 Al and 1 Ti; Cl to 1 Al (×3); Cl to 1 Al and 1 Ti"}, "top": {"eV_against_the_top_on_the_structures_mesh": 0.0, "parting_Ti1–Cl5_Å": 3.19, "bonded": "Ti to 4 Al and 1 Ti; Cl to 1 Al (×2); Cl to 1 Al and 1 Ti"}, "after": {"eV_against_the_top_on_the_structures_mesh": -1.24, "parting_Ti1–Cl5_Å": 4.22, "bonded": "Ti to 4 Al and 1 Ti; Cl to 1 Al (×3); Cl to 1 Al and 2 Ti"}}, "at_the_top": {"bonds_to_the_slab_Å": {"Ti1–Ti(s)": [2.68], "Ti1–Al(s)": [2.87, 2.88, 3.03, 3.08], "Cl2–Al(s)": [2.45], "Cl3–Al(s)": [2.34], "Cl5–Al(s)": [2.45], "Cl5–Ti(s)": [2.48]}, "own_bonds_Å": {"Ti1–Cl2": 2.35, "Ti1–Cl3": 2.36, "Ti1–Cl4": 2.3}, "bader_charge_e": -1.72, "bader_charges_e": {"Ti1": 1.2, "Cl2": -0.71, "Cl3": -0.73, "Cl4": -0.64, "Cl5": -0.84}, "work_function_eV": {"the_layer_alone": 4.2, "with_it": 4.58}, "wavenumbers_cm-1": "46i 59 74 87 115 119 135 136 159 185 198 225 309 321 376", "to_the_nearest_spectators_Å": ["Cl4–H(l) 2.68", "Cl4–H(l) 2.69", "Cl2–H(l) 2.79"], "structure_Å": "Ti1 0.00 0.00 0.69; Cl2 -1.05 1.92 1.52; Cl3 -1.80 -1.19 1.65; Cl4 1.94 0.13 1.92; Cl5 0.96 -3.02 0.35; Ti(s) 0.03 0.00 -1.99; Al(s) 2.35 -1.35 -0.78; Al(s) -2.16 -1.34 -0.66; Al(s) 2.29 1.32 -0.79; Al(s) -2.01 1.51 -0.70; Ti(s) 0.03 -2.68 -1.93; H(l) 1.82 2.80 1.67; H(l) 4.32 -1.13 1.95; H(l) -3.76 2.53 1.75"}}, "notes": ["In RPBE the reactant lies above the free molecule at this structure, so barriers and rates from that state mean little there."], "doubts": ["The barrier to getting through the layer from the gas has no estimate here, and may be what limits this step."], "notes_on_the_results": {"doubts": ["The top, with the layer, moves an atom of the slab by about 1.48 Å, so it doesn't simply lie on the face as that was cut."]}, "run_times": ["a search for a fragment's layers with the learned potential PET-MAD (214 atoms): 9,742 s on 16 vCPUs (AMD EPYC).", "anneals by molecular dynamics, and relaxations with a learned potential, and not DFT (149 atoms): 112 s on one shared H100.", "relaxations with a learned potential, and not DFT (149 atoms): 2 s on one shared H100.", "rev-vdW-DF2 relaxation of a slab in our DFT code, 5 runs (149 atoms): 133 to 453 s each on 16 vCPUs (AMD EPYC, Intel Xeon).", "rev-vdW-DF2 single point on a slab in our DFT code, with a search for lower electronic states, 3 runs (149 to 154 atoms): 248 to 387 s each on 16 vCPUs (AMD EPYC, Intel Xeon).", "a search for a fragment's poses with the learned potential PET-MAD (89 atoms): 2,151 s on 16 vCPUs (Intel Xeon).", "a search for a step's saddles with the learned potential PET-MAD, 2 runs (89 to 154 atoms): 1,074 to 4,754 s each on 16 vCPUs (Intel Xeon).", "a search for a fragment's poses among spectators with the learned potential PET-MAD (154 atoms): 4,204 s on 16 vCPUs (AMD EPYC).", "rev-vdW-DF2 search for a saddle and its ends in our DFT code, with the learned potential PET-MAD choosing the steps (154 atoms): 1,422 s on 16 vCPUs (Intel Xeon).", "r²SCAN+rVV10 single point on a slab in our DFT code, with a search for lower electronic states, 2 runs (149 to 154 atoms): 266 to 872 s each on 16 vCPUs (AMD EPYC, Intel Xeon).", "optB88-vdW single point on a slab in our DFT code, with a search for lower electronic states, 2 runs (149 to 154 atoms): 78 to 80 s each on 16 vCPUs (AMD EPYC, Intel Xeon).", "RPBE single point on a slab in our DFT code, with a search for lower electronic states, 2 runs (149 to 154 atoms): 63 to 76 s each on 16 vCPUs (AMD EPYC).", "rev-vdW-DF2 force constants of an adsorbate by finite differences in our DFT code (154 atoms): 1,379 s on 16 vCPUs (Intel Xeon)."]}